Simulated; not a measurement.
{"formula": "Ge3N4", "space_group": "P31c", "property": "orbital make-up of the electronic states", "method": {"name": "r²SCAN, with Löwdin's projections of the states", "program": "our DFT code", "known_error": "In our tests on 61 crystals, our DFT code and VASP agreed within 0.05 eV on a centre and 1 point on a share nine times in ten, but another choice of orbitals often changes a share by 10 to 60% of itself, and typically moves a centre by 0.1 eV, or by 0.3 for an early metal's d and 0.7 for a metal's p."}, "notes": ["Our DFT code projects the states on free atoms' orbitals, made orthogonal by Löwdin's method, and our own script averages over energy, so counts and shares are approximate.", "A shell's centre is the mean energy of the middle 80% of its filled states, over all its element's atoms, and its marks are the means around their 10% and 90% points. Its count includes its share of the bonds, so a formally empty shell has one too.", "What a shell has below the lowest energy that is counted, as in the 2s bands of N, O and F, is left out, so its count can be short.", "Energies are from the valence-band top, and states are counted down to −12 eV, or −17 for Ge 4s. A shell may have gaps between its marks, so its centre is a mean and needn't be a level. Weight in a distant band can pull a mark far out, and the centre too.", "The shares of the highest filled and the lowest empty state are means over any states that are degenerate with them. Those within 0.3 eV can differ, since a flatter band nearby can outweigh that state.", "The remaining notes are on the crystal's structure and ground state.", "The gap in r²SCAN is typically 20 to 30% too narrow, by our tests."], "caution": "Some of these results are doubtful; see the notes after them.", "values": {"filled_shells": {"Ge 4s": {"electrons_per_atom": 0.8, "centre_eV": -9.93, "lower_mark_eV": -16.3, "upper_mark_eV": -5.7}, "Ge 4p": {"electrons_per_atom": 1.2, "centre_eV": -4.72, "lower_mark_eV": -7.5, "upper_mark_eV": -2.4}, "N 2p": {"electrons_per_atom": 4.4, "centre_eV": -3.42, "lower_mark_eV": -7.8, "upper_mark_eV": -0.8}}, "shares_within_0.3_eV_of_the_valence_band_top_percent": {"N 2p": 96, "Ge 4p": 2, "the rest": 2}, "shares_within_0.3_eV_of_the_conduction_band_bottom_percent": {"Ge 4s": 52, "N 2p": 5, "Ge 4p": 2, "the rest": 41}, "shares_of_the_highest_filled_state_percent": {"N 2p": 97, "Ge 4p": 1, "the rest": 2}, "shares_of_the_lowest_empty_state_percent": {"Ge 4s": 55, "N 2p": 1, "Ge 4p": 1, "the rest": 43}}, "structure": {"cell": {"a": 8.215, "c": 5.939}, "sites": [["Ge", "6c", 0.0823, 0.5115, 0], ["Ge", "6c", 0.0859, 0.8326, 0.2963], ["N", "2a", 0, 0, 0.2971], ["N", "2b", "1/3", "2/3", 0.9391], ["N", "6c", 0.0032, 0.6835, 0.0427], ["N", "6c", 0.0447, 0.3885, 0.2722]], "relaxed_in": "r²SCAN", "starting_structure": "a calculated one from the Materials Project"}, "ground_state": {"method": "r²SCAN", "program": "our DFT code", "energy_above_hull_meV_per_atom": 0, "magnetic_order": "none"}, "notes_on_the_results": {"notes": ["The rest of the states lies in shells that aren't named, such as most elements' outer s, or in no orbital, as between the atoms. At the conduction-band bottom it is so large that the named shells are a poor description."]}, "run_times": {"this_property": ["Our DFT code, r²SCAN single point with density of states (28 atoms, 80 k-points, 640-point k-mesh for the density of states): 65 s on 16 vCPUs (AMD EPYC)."]}}